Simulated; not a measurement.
{"material": "amorphous Zr₀.₇La₀.₃O₁.₈₅ on In₂AsP", "family": "amorphous insulators on silicon, germanium and other cubic channels", "design": {"channel": "In2AsP", "host": "Zr", "guest": "La", "share": 0.3, "nitrogen": 0}, "what": "one periodic stack of amorphous Zr₀.₇La₀.₃O₁.₈₅ and In₂AsP(001), with two interfaces", "formula": "In48La14Zr33As20O99P20", "method": "A stack is periodic, with two abrupt interfaces on In₂AsP(001), and has no native oxide, interlayer, hydrogen or fixed charge. Both of the channel's faces end in In. The insulator has just enough extra anions to take the electrons of the faces' cut bonds. The channel is an unstrained, ordered cell of eight atoms, and not a random alloy. The insulator was melted and quenched between the faces by the learned potential PET-MAD, with every mass set to 25 u, under restraints that keep the channel whole, its back bonds free of anions, the anions apart and the film unpolarised. Then r²SCAN relaxed it for up to about eight steps at one k-point, with the channel's inner planes held, and lined up the two sides by the potentials at their atoms. The insulator's edges are medians over 6 cells of the glass alone, which PET-MAD quenched and r²SCAN relaxed. They are from PBE0 with 1/ε∞ of exact exchange, in one snapshot of PET-MAD's zero-point and 300 K vibrations. The channel's edges are HSE06's at r²SCAN's lattice, with the valence edge raised as spin–orbit coupling raises r²SCAN's. The code is our DFT code, but for the channel's lattice and spin–orbit shift and the glass's ε∞, which are VASP's.", "check_against_measurements": {"summary": "This method failed its check, against internal photoemission from one group on 12 channels and photoemission from seven groups on silicon. Between channels, a change in the insulator's conduction edge over the channel's valence edge was 0.68 eV off (root mean square), where 0.5 was allowed and predicting no change gives 0.70. A change of insulator was 0.69 eV off for electrons, against 0.64, and 0.87 for holes, against 0.92. Without silica, both were about twice as far off as predicting no change. Against internal photoemission, the conduction edges of insulators other than silica lay 0.5 eV too low on silicon, on average, and 0.5 eV too high on germanium. Barriers for holes were 0.7 eV too high on average, and Al₂O₃'s and HfO₂'s on silicon 0.9 to 2.3 eV too high. Nine of the alloy channels weren't compared, SiGe among them. The channel's gap, which the barrier for electrons subtracts, is unchecked, as are the density, the permittivity and the bonds.", "properties": {}}, "caveats": ["The potential feels no long-range field, and it sets where the ions near the interface end up, and so the interface's dipole. Melting eight pairs again in r²SCAN moved their mean barriers by up to 0.7 eV, and the standard errors leave that out.", "A stack has a gap if r²SCAN gives it over 0.3 eV at its one k-point. The others are averaged in, and the mean is unsound if they are the majority.", "By our own rule, a cell is partly crystallised if its cations' strongest Bragg peak is over half a perfect crystal's. Glassy ones have 0.15 to 0.4 of it, and some lie between.", "The hybrid's gaps of these glasses can miss those of real films by about 2 eV either way. Silica's is 9.9 eV against a measured 8.9 (Afanas'ev and Stesmans, 2000)."], "this_stack": {"electron_barrier_ev": 2.682, "hole_barrier_ev": 2.3, "r2scan_gap_at_one_k_point_ev": 1.536}, "mean_of_all_stacks": {"electron_barrier_ev": 2.724, "hole_barrier_ev": 2.262, "percent_with_a_gap": 100.0}, "partly_crystallised": false, "strongest_bragg_peak_of_the_cations": 0.314, "mean_atom_of_the_channel_faces": {"bonds_to_insulator_anions": 2.188, "bonds_to_insulator_cations": 0.125, "bonds_along_the_face": 0.0, "share_with_under_four_bonds": 0.125}, "largest_force_left_ev_angstrom": 0.17, "quench_ps": 13.8, "structure_from_learned_potential": {"lattice_angstrom": [[12.012, 0.0, 0.0], [0.0, 12.012, 0.0], [0.0, 0.0, 31.774]], "sites_fractional": [["In", 0.9868, 0.9659, 0.4676], ["In", 0.196, 0.2204, 0.473], ["In", 0.9913, 0.5021, 0.4807], ["In", 0.2855, 0.7859, 0.4754], ["In", 0.5114, 0.0007, 0.4636], ["In", 0.7596, 0.2729, 0.4767], ["In", 0.5289, 0.5305, 0.481], ["In", 0.7407, 0.7447, 0.4697], ["P", 0.116, 0.3798, 0.4299], ["As", 0.3694, 0.1365, 0.4287], ["P", 0.1359, 0.8701, 0.4255], ["As", 0.3802, 0.6275, 0.4301], ["P", 0.6237, 0.3846, 0.4296], ["As", 0.866, 0.1225, 0.4272], ["P", 0.6265, 0.8688, 0.4203], ["As", 0.8807, 0.6247, 0.4265], ["In", 0.9986, 0.2473, 0.3797], ["In", 0.2489, 0.004, 0.378], ["In", 0.0073, 0.7496, 0.3781], ["In", 0.2463, 0.4999, 0.381], ["In", 0.506, 0.2571, 0.3798], ["In", 0.747, 0.0021, 0.3768], ["In", 0.4998, 0.745, 0.3767], ["In", 0.7469, 0.4997, 0.379], ["P", 0.125, 0.125, 0.3308], ["As", 0.375, 0.375, 0.3308], ["P", 0.125, 0.625, 0.3308], ["As", 0.375, 0.875, 0.3308], ["P", 0.625, 0.125, 0.3308], ["As", 0.875, 0.375, 0.3308], ["P", 0.625, 0.625, 0.3308], ["As", 0.875, 0.875, 0.3308], ["In", 0.004, 0.0, 0.2835], ["In", 0.246, 0.25, 0.2835], ["In", 0.004, 0.5, 0.2835], ["In", 0.246, 0.75, 0.2835], ["In", 0.504, 0.0, 0.2835], ["In", 0.746, 0.25, 0.2835], ["In", 0.504, 0.5, 0.2835], ["In", 0.746, 0.75, 0.2835], ["P", 0.125, 0.375, 0.2363], ["As", 0.375, 0.125, 0.2363], ["P", 0.125, 0.875, 0.2363], ["As", 0.375, 0.625, 0.2363], ["P", 0.625, 0.375, 0.2363], ["As", 0.875, 0.125, 0.2363], ["P", 0.625, 0.875, 0.2363], ["As", 0.875, 0.625, 0.2363], ["In", 0.004, 0.25, 0.189], ["In", 0.246, 0.0, 0.189], ["In", 0.004, 0.75, 0.189], ["In", 0.246, 0.5, 0.189], ["In", 0.504, 0.25, 0.189], ["In", 0.746, 0.0, 0.189], ["In", 0.504, 0.75, 0.189], ["In", 0.746, 0.5, 0.189], ["P", 0.125, 0.125, 0.1418], ["As", 0.375, 0.375, 0.1418], ["P", 0.125, 0.625, 0.1418], ["As", 0.375, 0.875, 0.1418], ["P", 0.625, 0.125, 0.1418], ["As", 0.875, 0.375, 0.1418], ["P", 0.625, 0.625, 0.1418], ["As", 0.875, 0.875, 0.1418], ["In", 0.0094, 0.9949, 0.094], ["In", 0.2486, 0.2462, 0.0954], ["In", 0.0032, 0.5042, 0.093], ["In", 0.2413, 0.7531, 0.0937], ["In", 0.5022, 0.0017, 0.0969], ["In", 0.7463, 0.2545, 0.0932], ["In", 0.5119, 0.496, 0.0957], ["In", 0.7514, 0.7447, 0.094], ["P", 0.1381, 0.3816, 0.0491], ["As", 0.3778, 0.1212, 0.0467], ["P", 0.1172, 0.8663, 0.0431], ["As", 0.381, 0.6263, 0.0473], ["P", 0.6451, 0.3981, 0.0477], ["As", 0.8882, 0.1283, 0.0478], ["P", 0.6313, 0.8842, 0.049], ["As", 0.8883, 0.6399, 0.0421], ["In", 0.0142, 0.2661, 0.0016], ["In", 0.2455, 0.9898, 0.0028], ["In", 0.9858, 0.7654, 0.9805], ["In", 0.2867, 0.4716, 0.0022], ["In", 0.5155, 0.2661, 0.0127], ["In", 0.7367, 0.0251, 0.0035], ["In", 0.5118, 0.7569, 0.0065], ["In", 0.8145, 0.5314, 0.9767], ["O", 0.4087, 0.8927, 0.4986], ["Zr", 0.4496, 0.3917, 0.8091], ["La", 0.9642, 0.8604, 0.6862], ["O", 0.1317, 0.0636, 0.5893], ["La", 0.2455, 0.5437, 0.5566], ["O", 0.6212, 0.0266, 0.5151], ["O", 0.4711, 0.2271, 0.8299], ["O", 0.9184, 0.876, 0.8644], ["O", 0.453, 0.8579, 0.8663], ["O", 0.3667, 0.6549, 0.6754], ["O", 0.5558, 0.3395, 0.7602], ["O", 0.3518, 0.1569, 0.6067], ["O", 0.9496, 0.9195, 0.9557], ["O", 0.3952, 0.3481, 0.9779], ["Zr", 0.0388, 0.2432, 0.8932], ["O", 0.7802, 0.6596, 0.6358], ["Zr", 0.8801, 0.0023, 0.9101], ["O", 0.2887, 0.3455, 0.7897], ["Zr", 0.3609, 0.3074, 0.6562], ["O", 0.7494, 0.241, 0.6123], ["O", 0.7084, 0.8191, 0.566], ["O", 0.7962, 0.464, 0.8046], ["Zr", 0.1851, 0.67, 0.6771], ["O", 0.7029, 0.3112, 0.6944], ["O", 0.4242, 0.4708, 0.5278], ["O", 0.4018, 0.5299, 0.7692], ["O", 0.2614, 0.6564, 0.8642], ["O", 0.5353, 0.7091, 0.6005], ["La", 0.4464, 0.6335, 0.8775], ["O", 0.2089, 0.1538, 0.7436], ["La", 0.1746, 0.8684, 0.5856], ["O", 0.5043, 0.3292, 0.6215], ["O", 0.5759, 0.7205, 0.6937], ["O", 0.1815, 0.043, 0.8122], ["O", 0.1978, 0.2427, 0.6582], ["O", 0.2791, 0.988, 0.9425], ["O", 0.5191, 0.0535, 0.9006], ["Zr", 0.9821, 0.6365, 0.605], ["Zr", 0.4455, 0.0437, 0.6403], ["Zr", 0.4586, 0.7857, 0.6518], ["O", 0.587, 0.4748, 0.8359], ["Zr", 0.6721, 0.8943, 0.6999], ["O", 0.9608, 0.3012, 0.6777], ["Zr", 0.8717, 0.852, 0.5581], ["O", 0.6047, 0.5107, 0.6717], ["O", 0.0864, 0.8407, 0.7755], ["Zr", 0.1874, 0.2126, 0.8037], ["O", 0.8655, 0.67, 0.5595], ["O", 0.0104, 0.0729, 0.6978], ["O", 0.8563, 0.4066, 0.498], ["O", 0.0325, 0.2532, 0.5771], ["O", 0.8813, 0.3657, 0.9825], ["La", 0.7623, 0.9117, 0.8071], ["Zr", 0.1942, 0.2223, 0.5905], ["Zr", 0.6903, 0.6489, 0.5802], ["O", 0.8099, 0.7195, 0.8113], ["O", 0.6664, 0.0542, 0.7226], ["O", 0.7056, 0.476, 0.5897], ["O", 0.5268, 0.7692, 0.9437], ["O", 0.2112, 0.6596, 0.7397], ["O", 0.7445, 0.5831, 0.8703], ["Zr", 0.6547, 0.3724, 0.637], ["Zr", 0.1938, 0.7241, 0.8055], ["O", 0.6376, 0.2584, 0.5286], ["O", 0.4356, 0.1689, 0.685], ["O", 0.9977, 0.6215, 0.8644], ["Zr", 0.0475, 0.9465, 0.8256], ["La", 0.9941, 0.456, 0.8179], ["O", 0.7946, 0.773, 0.7168], ["O", 0.8435, 0.5015, 0.717], ["O", 0.3988, 0.0035, 0.7782], ["O", 0.0235, 0.9293, 0.5359], ["Zr", 0.7254, 0.4063, 0.8654], ["O", 0.8435, 0.017, 0.576], ["O", 0.0687, 0.1182, 0.4954], ["O", 0.0061, 0.6546, 0.6736], ["O", 0.2387, 0.7332, 0.5347], ["O", 0.0891, 0.3681, 0.7459], ["O", 0.0306, 0.2519, 0.819], ["O", 0.1019, 0.4119, 0.883], ["O", 0.1642, 0.8371, 0.6733], ["Zr", 0.7222, 0.3701, 0.7554], ["Zr", 0.2305, 0.4817, 0.7491], ["O", 0.1574, 0.6532, 0.6101], ["Zr", 0.6821, 0.6148, 0.8081], ["O", 0.3305, 0.7995, 0.7873], ["O", 0.8554, 0.8585, 0.4938], ["Zr", 0.6019, 0.1461, 0.8581], ["O", 0.893, 0.1681, 0.935], ["O", 0.3744, 0.4288, 0.6987], ["O", 0.7306, 0.4378, 0.9322], ["Zr", 0.8652, 0.1832, 0.8165], ["O", 0.2597, 0.5065, 0.9395], ["O", 0.5421, 0.6994, 0.82], ["O", 0.9513, 0.4806, 0.6258], ["O", 0.2102, 0.2019, 0.8689], ["O", 0.8489, 0.1915, 0.5311], ["La", 0.3061, 0.3302, 0.9114], ["O", 0.0522, 0.5257, 0.543], ["O", 0.857, 0.6789, 0.941], ["O", 0.163, 0.8498, 0.8533], ["O", 0.5774, 0.9131, 0.6477], ["O", 0.6417, 0.5559, 0.7491], ["Zr", 0.5877, 0.8982, 0.9081], ["O", 0.8096, 0.9571, 0.6712], ["Zr", 0.8558, 0.7095, 0.8776], ["O", 0.7057, 0.2646, 0.8173], ["O", 0.7219, 0.9748, 0.9415], ["O", 0.9146, 0.0321, 0.7925], ["La", 0.5298, 0.8852, 0.5569], ["O", 0.1522, 0.5499, 0.8005], ["Zr", 0.7652, 0.2712, 0.9489], ["O", 0.0067, 0.0796, 0.8731], ["La", 0.5169, 0.1402, 0.7536], ["O", 0.3886, 0.4479, 0.8657], ["La", 0.4504, 0.2911, 0.5509], ["O", 0.6612, 0.1833, 0.9865], ["O", 0.9821, 0.8132, 0.6085], ["Zr", 0.4845, 0.8677, 0.8011], ["O", 0.1576, 0.4979, 0.6887], ["O", 0.5903, 0.0115, 0.8178], ["La", 0.2481, 0.9508, 0.7376], ["Zr", 0.4828, 0.5598, 0.7127], ["O", 0.6405, 0.6443, 0.5116], ["O", 0.0998, 0.6736, 0.9478], ["Zr", 0.0899, 0.215, 0.7043], ["O", 0.3779, 0.8985, 0.6066], ["O", 0.8814, 0.3186, 0.8696], ["La", 0.3005, 0.99, 0.8752], ["O", 0.8443, 0.2475, 0.7572], ["O", 0.613, 0.8542, 0.761], ["Zr", 0.7372, 0.6267, 0.6948], ["Zr", 0.7019, 0.1236, 0.5603], ["La", 0.8181, 0.1499, 0.6838], ["O", 0.7042, 0.8294, 0.8746], ["O", 0.2887, 0.3767, 0.6021], ["Zr", 0.1429, 0.5825, 0.9009], ["O", 0.1155, 0.2493, 0.9489], ["O", 0.2597, 0.2552, 0.5318], ["O", 0.3945, 0.9272, 0.6881], ["O", 0.6557, 0.2692, 0.899], ["Zr", 0.9891, 0.4637, 0.687], ["Zr", 0.9886, 0.099, 0.5518], ["O", 0.564, 0.0779, 0.5952], ["O", 0.7729, 0.0796, 0.8588], ["La", 0.8769, 0.3713, 0.568]]}, "structure_after_r2scan": {"lattice_angstrom": [[12.012, 0.0, 0.0], [0.0, 12.012, 0.0], [0.0, 0.0, 31.774]], "sites_fractional": [["In", 0.9829, 0.9573, 0.4688], ["In", 0.1914, 0.2115, 0.4721], ["In", 0.9895, 0.482, 0.4731], ["In", 0.2799, 0.7818, 0.4777], ["In", 0.5108, 0.994, 0.464], ["In", 0.7531, 0.2679, 0.4767], ["In", 0.5213, 0.5263, 0.4811], ["In", 0.7364, 0.7369, 0.4718], ["P", 0.1166, 0.3658, 0.4249], ["As", 0.3704, 0.1321, 0.4288], ["P", 0.1344, 0.8677, 0.4258], ["As", 0.3747, 0.6258, 0.4303], ["P", 0.6202, 0.3836, 0.429], ["As", 0.8622, 0.116, 0.4284], ["P", 0.6258, 0.8622, 0.4206], ["As", 0.8784, 0.6224, 0.4261], ["In", 0.992, 0.2386, 0.3789], ["In", 0.2482, 0.0021, 0.3786], ["In", 0.0054, 0.7481, 0.3784], ["In", 0.2458, 0.4977, 0.3807], ["In", 0.5044, 0.2553, 0.3801], ["In", 0.7439, 0.9984, 0.3773], ["In", 0.4963, 0.742, 0.3773], ["In", 0.745, 0.4986, 0.3794], ["P", 0.125, 0.125, 0.3308], ["As", 0.375, 0.375, 0.3308], ["P", 0.125, 0.625, 0.3308], ["As", 0.375, 0.875, 0.3308], ["P", 0.625, 0.125, 0.3308], ["As", 0.875, 0.375, 0.3308], ["P", 0.625, 0.625, 0.3308], ["As", 0.875, 0.875, 0.3308], ["In", 0.004, 0.0, 0.2835], ["In", 0.246, 0.25, 0.2835], ["In", 0.004, 0.5, 0.2835], ["In", 0.246, 0.75, 0.2835], ["In", 0.504, 0.0, 0.2835], ["In", 0.746, 0.25, 0.2835], ["In", 0.504, 0.5, 0.2835], ["In", 0.746, 0.75, 0.2835], ["P", 0.125, 0.375, 0.2363], ["As", 0.375, 0.125, 0.2363], ["P", 0.125, 0.875, 0.2363], ["As", 0.375, 0.625, 0.2363], ["P", 0.625, 0.375, 0.2363], ["As", 0.875, 0.125, 0.2363], ["P", 0.625, 0.875, 0.2363], ["As", 0.875, 0.625, 0.2363], ["In", 0.004, 0.25, 0.189], ["In", 0.246, 0.0, 0.189], ["In", 0.004, 0.75, 0.189], ["In", 0.246, 0.5, 0.189], ["In", 0.504, 0.25, 0.189], ["In", 0.746, 0.0, 0.189], ["In", 0.504, 0.75, 0.189], ["In", 0.746, 0.5, 0.189], ["P", 0.125, 0.125, 0.1418], ["As", 0.375, 0.375, 0.1418], ["P", 0.125, 0.625, 0.1418], ["As", 0.375, 0.875, 0.1418], ["P", 0.625, 0.125, 0.1418], ["As", 0.875, 0.375, 0.1418], ["P", 0.625, 0.625, 0.1418], ["As", 0.875, 0.875, 0.1418], ["In", 0.0059, 0.9985, 0.0937], ["In", 0.2471, 0.2474, 0.0947], ["In", 0.0022, 0.5046, 0.0934], ["In", 0.2374, 0.7562, 0.093], ["In", 0.5017, 0.0026, 0.0954], ["In", 0.7436, 0.2553, 0.0917], ["In", 0.509, 0.4992, 0.0952], ["In", 0.7485, 0.7458, 0.0943], ["P", 0.1359, 0.3842, 0.0482], ["As", 0.3724, 0.1197, 0.0452], ["P", 0.1064, 0.8647, 0.0424], ["As", 0.3793, 0.6302, 0.0466], ["P", 0.6391, 0.3995, 0.0463], ["As", 0.8824, 0.1272, 0.0465], ["P", 0.6334, 0.8838, 0.0476], ["As", 0.876, 0.63, 0.0432], ["In", 0.0074, 0.2677, 0.0026], ["In", 0.232, 0.9939, 0.0024], ["In", 0.9582, 0.7633, 0.9828], ["In", 0.2844, 0.4776, 0.0012], ["In", 0.5079, 0.2661, 0.0109], ["In", 0.7491, 0.0073, 0.9975], ["In", 0.5118, 0.7588, 0.0051], ["In", 0.7965, 0.5177, 0.9781], ["O", 0.4075, 0.8854, 0.4981], ["Zr", 0.4337, 0.3859, 0.8098], ["La", 0.9556, 0.8616, 0.6956], ["O", 0.1255, 0.0572, 0.5887], ["La", 0.2279, 0.5377, 0.5576], ["O", 0.6195, 0.0205, 0.5152], ["O", 0.4576, 0.2169, 0.8276], ["O", 0.9074, 0.869, 0.8652], ["O", 0.417, 0.8452, 0.8696], ["O", 0.3546, 0.6524, 0.675], ["O", 0.5395, 0.3357, 0.7599], ["O", 0.3492, 0.1539, 0.6051], ["O", 0.8856, 0.9138, 0.962], ["O", 0.3842, 0.3484, 0.9765], ["Zr", 0.017, 0.2351, 0.8933], ["O", 0.7739, 0.6578, 0.639], ["Zr", 0.8468, 0.9941, 0.9055], ["O", 0.2742, 0.3405, 0.7905], ["Zr", 0.3545, 0.3062, 0.6538], ["O", 0.7423, 0.2377, 0.612], ["O", 0.7026, 0.8117, 0.5637], ["O", 0.7775, 0.4544, 0.8052], ["Zr", 0.1736, 0.6657, 0.6791], ["O", 0.6904, 0.3058, 0.6942], ["O", 0.4116, 0.4663, 0.5257], ["O", 0.3876, 0.5215, 0.7689], ["O", 0.2325, 0.6487, 0.8632], ["O", 0.5309, 0.7063, 0.6017], ["La", 0.4134, 0.6317, 0.883], ["O", 0.2077, 0.149, 0.743], ["La", 0.1627, 0.8613, 0.5892], ["O", 0.4993, 0.3303, 0.62], ["O", 0.5648, 0.7166, 0.6947], ["O", 0.1583, 0.0425, 0.8103], ["O", 0.1933, 0.2358, 0.6563], ["O", 0.2403, 0.9963, 0.9409], ["O", 0.4788, 0.0558, 0.9008], ["Zr", 0.9548, 0.6461, 0.6171], ["Zr", 0.4389, 0.0398, 0.6396], ["Zr", 0.4497, 0.7824, 0.6526], ["O", 0.5715, 0.4636, 0.8376], ["Zr", 0.6569, 0.8914, 0.7028], ["O", 0.9534, 0.2894, 0.6774], ["Zr", 0.8662, 0.849, 0.5592], ["O", 0.5973, 0.5082, 0.6723], ["O", 0.0646, 0.8364, 0.773], ["Zr", 0.1658, 0.2128, 0.8016], ["O", 0.8617, 0.6648, 0.5633], ["O", 0.0077, 0.0627, 0.6994], ["O", 0.8487, 0.4037, 0.4952], ["O", 0.0278, 0.2473, 0.5765], ["O", 0.8747, 0.3584, 0.9783], ["La", 0.7427, 0.8967, 0.8077], ["Zr", 0.1901, 0.2141, 0.5889], ["Zr", 0.6837, 0.6445, 0.5813], ["O", 0.7883, 0.7094, 0.8142], ["O", 0.6484, 0.0507, 0.7261], ["O", 0.7051, 0.4739, 0.5898], ["O", 0.5096, 0.7712, 0.9419], ["O", 0.2025, 0.6534, 0.7408], ["O", 0.7351, 0.5681, 0.872], ["Zr", 0.6506, 0.3697, 0.6366], ["Zr", 0.1701, 0.7172, 0.8047], ["O", 0.6294, 0.2519, 0.5267], ["O", 0.4281, 0.1685, 0.683], ["O", 0.9818, 0.6226, 0.8643], ["Zr", 0.0281, 0.9421, 0.8241], ["La", 0.9714, 0.4552, 0.8214], ["O", 0.7775, 0.7699, 0.7221], ["O", 0.8296, 0.4917, 0.7178], ["O", 0.389, 0.9978, 0.7835], ["O", 0.0167, 0.9227, 0.5364], ["Zr", 0.707, 0.394, 0.8673], ["O", 0.8366, 0.0139, 0.5751], ["O", 0.0628, 0.1114, 0.4949], ["O", 0.9908, 0.6552, 0.6815], ["O", 0.2306, 0.7314, 0.5366], ["O", 0.0825, 0.3493, 0.745], ["O", 0.009, 0.2508, 0.8188], ["O", 0.0797, 0.4126, 0.8864], ["O", 0.1551, 0.8325, 0.6755], ["Zr", 0.7064, 0.3611, 0.756], ["Zr", 0.2175, 0.4753, 0.7498], ["O", 0.1323, 0.6505, 0.6127], ["Zr", 0.6618, 0.6023, 0.8114], ["O", 0.3089, 0.7938, 0.7876], ["O", 0.8525, 0.8499, 0.494], ["Zr", 0.5788, 0.1374, 0.8598], ["O", 0.8778, 0.1529, 0.9339], ["O", 0.3629, 0.4256, 0.6968], ["O", 0.7091, 0.4239, 0.9337], ["Zr", 0.8484, 0.1734, 0.8157], ["O", 0.2523, 0.5183, 0.9386], ["O", 0.5272, 0.6928, 0.8264], ["O", 0.9472, 0.4785, 0.628], ["O", 0.1879, 0.2025, 0.8672], ["O", 0.8438, 0.1907, 0.5308], ["La", 0.279, 0.3309, 0.9125], ["O", 0.0608, 0.4888, 0.5322], ["O", 0.8382, 0.6651, 0.9433], ["O", 0.1437, 0.8467, 0.8508], ["O", 0.5695, 0.9092, 0.6486], ["O", 0.627, 0.5526, 0.7506], ["Zr", 0.563, 0.9004, 0.9028], ["O", 0.7976, 0.953, 0.6766], ["Zr", 0.835, 0.7026, 0.8806], ["O", 0.6888, 0.2534, 0.8175], ["O", 0.6867, 0.9962, 0.9355], ["O", 0.8914, 0.021, 0.79], ["La", 0.5243, 0.882, 0.5578], ["O", 0.1264, 0.5428, 0.7977], ["Zr", 0.7524, 0.2585, 0.9494], ["O", 0.9783, 0.076, 0.8692], ["La", 0.4928, 0.1383, 0.7508], ["O", 0.3715, 0.4414, 0.8661], ["La", 0.4437, 0.2886, 0.5496], ["O", 0.6563, 0.1805, 0.99], ["O", 0.9666, 0.8201, 0.6131], ["Zr", 0.4622, 0.8542, 0.8046], ["O", 0.1433, 0.4933, 0.6902], ["O", 0.5735, 0.9701, 0.8357], ["La", 0.2386, 0.9457, 0.7391], ["Zr", 0.4711, 0.5533, 0.7121], ["O", 0.6352, 0.636, 0.5125], ["O", 0.0765, 0.6801, 0.9489], ["Zr", 0.0872, 0.2055, 0.7025], ["O", 0.3699, 0.8947, 0.6074], ["O", 0.8623, 0.3099, 0.8713], ["La", 0.2794, 0.9929, 0.8746], ["O", 0.8285, 0.2395, 0.7569], ["O", 0.5888, 0.8532, 0.7633], ["Zr", 0.7263, 0.6229, 0.6986], ["Zr", 0.697, 0.1223, 0.5607], ["La", 0.8071, 0.1456, 0.686], ["O", 0.703, 0.826, 0.8817], ["O", 0.2805, 0.3711, 0.5998], ["Zr", 0.1181, 0.5831, 0.9033], ["O", 0.0992, 0.2444, 0.9479], ["O", 0.2571, 0.2399, 0.5302], ["O", 0.3878, 0.9282, 0.6894], ["O", 0.6384, 0.2537, 0.9], ["Zr", 0.977, 0.4503, 0.6893], ["Zr", 0.9821, 0.0956, 0.5514], ["O", 0.5593, 0.0714, 0.595], ["O", 0.753, 0.0708, 0.8565], ["La", 0.8819, 0.3755, 0.5659]]}, "definitions": "The barrier for holes is the channel's valence edge less the insulator's, and that for electrons is the insulator's conduction edge less the channel's. By our own rule, the glass's valence edge passes over one filled level for every 20 anions, which in oxides usually puts it 0.2 to 0.7 eV under the highest, and with nitrogen can put it further. Its conduction edge passes over up to as many empty levels that are spread over fewer than ten atoms.", "run_times": ["r²SCAN and HSE06 on the channel's crystal in our DFT code (8 atoms): 118 s on 16 vCPUs (AMD EPYC).", "melt, quench and vibrations of the glass with PET-MAD, 6 runs (97 atoms): 1,274 to 2,112 s each on 4 vCPUs (AMD EPYC, Intel Xeon).", "r²SCAN relaxation of the glass in our DFT code, 6 runs (97 atoms): 145 to 419 s each on 16 vCPUs (AMD EPYC).", "levels of the glass in our DFT code, once with HSE06 and twice with dielectric-dependent PBE0, 6 runs (97 atoms): 240 to 477 s each on 16 vCPUs (AMD EPYC, Intel Xeon).", "melt and quench of the insulator on the channel with PET-MAD, 10 runs (234 atoms): 1,081 to 1,976 s each on 16 vCPUs (AMD EPYC).", "r²SCAN relaxation of the stack in our DFT code, 10 runs (234 atoms): 307 to 572 s each on 16 vCPUs (AMD EPYC, Intel Xeon)."]}